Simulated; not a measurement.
{"material": "Pt(001) on Li₂O(111) (antifluorite structure)", "family": "metal films on oxides and halides", "design": {"metal": "Pt(001)", "substrate": "Li2O(111)"}, "interface": "Pt(001) on Li₂O(111) (antifluorite structure)", "metal_structure": "fcc", "model": "A clean film on a clean face, at 0 K. It is strained to a common cell with at least six of its atoms to a layer, and never to a smaller one or a multiple of that, even where the two lattices match, so it usually meets the face at many different sites. The work of adhesion is the work to part them, or twice the metal's surface energy if that is less. The contact angle follows from it by the Young–Dupré equation.", "method": "r²SCAN+rVV10 with PAW at 450 eV, in the DFT code. The learned potential PET-MAD searched for the face's reconstruction and the film's placing, and DFT relaxed the lowest that it found, with the ceramic's lower half held and the film's outer layers rigid. There is no dipole correction. Each material's crystal and surface energy, and an insulator's band edges, were calculated once beforehand, and aren't among this design's timed runs.", "check_against_measurements": {"summary": "The work of adhesion was compared with published wetting, mostly read at second hand (Harding 1970, Ogino 1973, Li 1992, Gladkikh 2015, and others). Nearly all is of liquid drops, whose works were divided by 0.78, the median ratio of the liquids' measured tensions to the calculated surface energies. On 46 pairs, changes were 0.73 J/m² off, against 0.84 for predicting none, but changes of substrate alone were no better than predicting none, and Fe, Co and Ni on silica came out about 1 J/m² too low. So the least change is supported only for a change of metal. A single contact angle, fitted to all pairs, does better, at 0.60. Pairs that reacted in the laboratory were left out, though some are allowed here, such as Ti on MgO. The angle was not scored, and the height and the barrier are unchecked. Three pairs that were found later, on Y₂O₃ and BaTiO₃, were missed by 0.4 to 0.6 J/m², and leave those figures nearly as they are. Only 16 of the listed crystals were compared, so the rest are unchecked, as are films of Sb, Bi and compounds.", "properties": {"work of adhesion": {"bar": "missed, with an error in a change of 0.73 J/m² where at most 0.45 was allowed, and 73% of signs right where 80% were needed", "least_change_taken_as_resolved": "0.8 J/m²"}}, "failed": {"a work of adhesion's change between two substrates": "an error in a change of 0.68 J/m², against a bar of 0.45 and 0.60 for predicting no change"}}, "work_of_adhesion_J_per_m2": 1.09, "work_to_part_J_per_m2": 1.09, "work_to_part_before_sides_relax_J_per_m2": 1.56, "work_to_part_by_PET_MAD_J_per_m2": 0.71, "given_back_as_sides_relax_J_per_m2": {"film": 0.17, "ceramic": 0.29}, "contact_angle_degrees": 124, "metal_surface_energy_J_per_m2": 2.5, "ceramic_surface_energy_mean_of_both_faces_J_per_m2": 0.76, "first_layer_above_highest_ceramic_atom_angstrom": 1.95, "first_layer_to_nearest_ceramic_atom": {"Pt–Li": {"least_angstrom": 2.53, "mean_angstrom": 2.62, "film_atoms": 8, "film_atoms_near_the_least": 8, "near_means_within_angstrom": 0.35}, "Pt–O": {"least_angstrom": 2.21, "mean_angstrom": 2.96, "film_atoms": 8, "film_atoms_near_the_least": 2, "near_means_within_angstrom": 0.35}}, "in_the_top_angstrom_of_a_cell_of_the_bare_face": "1 Li and 1 O", "area_angstrom2": 63.1, "film_principal_strains": [0.0168, 0.0064], "angle_as_laid_between_film_shortest_in_plane_bond_and_face_shortest_repeat_degrees": 0.0, "k_mesh": [5, 2, 1], "electron_barrier_with_HSE06_edges_eV": 4.63, "ceramic_HSE06_gap_on_its_mesh_eV": 6.67, "barrier_range_over_the_middle_atoms_eV": 0.71, "barrier_definition": "The bulk's HSE06 conduction edge, lined up on the electrostatic potential at the slab's middle atoms, less the slab's r²SCAN+rVV10 Fermi level. The range is the span of those atoms' line-ups. That span is between single sites of a thin, relaxed slab, and isn't the mean's error. In 173 test designs the innermost atoms alone moved the mean by at most about 0.25 eV.", "bulk_HSE06_and_r2SCAN_edges_seconds_on_16_CPUs": 6, "structure_relaxed_by_PET_MAD": {"cell_angstrom": [[4.839, 2.794, 0.0], [-8.064, 8.381, 0.0], [0.0, 0.0, 28.267]], "elements": ["Li", "Li", "Li", "Li", "Li", "Li", "Li", "O", "O", "O", "O", "O", "O", "O", "Li", "Li", "Li", "Li", "Li", "Li", "Li", "Li", "Li", "Li", "Li", "Li", "Li", "Li", "O", "O", "O", "O", "O", "O", "O", "Li", "Li", "Li", "Li", "Li", "Li", "Li", "Li", "Li", "Li", "Li", "Li", "Li", "Li", "O", "O", "O", "O", "O", "O", "O", "Li", "Li", "Li", "Li", "Li", "Li", "Li", "Li", "Li", "Li", "Li", "Li", "Li", "Li", "O", "O", "O", "O", "O", "O", "O", "Li", "Li", "Li", "Li", "Li", "Li", "Li", "Pt", "Pt", "Pt", "Pt", "Pt", "Pt", "Pt", "Pt", "Pt", "Pt", "Pt", "Pt", "Pt", "Pt", "Pt", "Pt", "Pt", "Pt", "Pt", "Pt", "Pt", "Pt", "Pt", "Pt", "Pt", "Pt", "Pt", "Pt", "Pt", "Pt", "Pt", "Pt"], "positions_angstrom": [[-6.456, 7.446, 5.5], [-0.005, 7.446, 5.5], [-3.231, 7.446, 5.5], [1.608, 4.652, 5.5], [-1.618, 4.652, 5.5], [-4.844, 10.239, 5.5], [-0.005, 1.859, 5.5], [-3.229, 9.308, 6.133], [-1.616, 6.515, 6.133], [-4.842, 6.515, 6.133], [-0.004, 3.721, 6.133], [-3.229, 3.721, 6.133], [-6.455, 9.308, 6.133], [3.222, 3.721, 6.133], [-4.843, 8.378, 6.797], [-3.23, 5.585, 6.797], [-1.618, 8.378, 6.797], [-1.618, 2.791, 6.797], [-0.005, 5.585, 6.797], [4.834, 2.791, 6.797], [1.608, 2.791, 6.797], [-3.226, 9.31, 8.118], [-1.613, 6.516, 8.118], [-4.839, 6.516, 8.118], [-0.0, 3.723, 8.118], [-3.226, 3.723, 8.118], [-6.452, 9.31, 8.118], [3.226, 3.723, 8.118], [-4.837, 8.381, 8.782], [-3.224, 5.588, 8.782], [-1.611, 8.381, 8.782], [-1.611, 2.794, 8.782], [0.002, 5.588, 8.782], [-8.062, 8.381, 8.782], [1.615, 2.794, 8.782], [-6.451, 7.45, 9.442], [0.0, 7.45, 9.442], [-3.226, 7.45, 9.442], [1.613, 4.656, 9.442], [-1.613, 4.656, 9.442], [3.226, 1.862, 9.442], [0.0, 1.862, 9.442], [-4.833, 8.379, 10.757], [-3.226, 5.604, 10.754], [-1.613, 8.387, 10.759], [-1.594, 2.803, 10.758], [-0.02, 5.575, 10.76], [0.016, -0.006, 10.756], [1.594, 2.781, 10.76], [-6.44, 7.452, 11.396], [0.026, 7.429, 11.433], [-3.218, 7.459, 11.395], [1.629, 4.665, 11.466], [-1.634, 4.637, 11.431], [-4.842, 10.276, 11.436], [-0.025, 1.853, 11.433], [-3.226, 9.328, 12.077], [-1.608, 6.524, 12.071], [-4.824, 6.517, 12.075], [0.023, 3.736, 12.106], [-3.245, 3.709, 11.988], [1.628, 0.935, 12.075], [3.202, 3.718, 11.994], [-6.432, 7.472, 13.394], [-0.044, 7.499, 13.503], [-3.193, 7.46, 13.395], [1.617, 4.656, 13.654], [-1.624, 4.65, 13.427], [3.251, 1.818, 13.519], [-0.008, 1.849, 13.428], [-3.207, 9.335, 14.024], [-1.626, 6.507, 13.974], [-4.811, 6.525, 14.014], [-0.012, 3.713, 13.996], [-3.242, 3.691, 14.433], [1.603, 0.926, 13.98], [3.195, 3.719, 14.438], [-4.766, 8.294, 14.799], [-3.169, 5.697, 14.862], [-1.65, 8.503, 14.819], [-1.414, 2.898, 14.97], [-0.161, 5.597, 14.757], [0.125, 0.007, 14.883], [1.539, 2.653, 14.762], [5.288, 5.113, 17.012], [3.884, 7.566, 17.011], [2.472, 10.003, 17.028], [1.05, 12.452, 16.974], [7.722, 6.532, 16.635], [6.286, 9.045, 16.619], [0.04, 8.625, 16.981], [-1.371, 11.058, 17.029], [4.771, 3.23, 18.868], [3.377, 5.636, 18.834], [1.998, 8.047, 18.868], [0.581, 10.537, 18.891], [7.238, 4.656, 18.848], [5.889, 7.079, 18.77], [4.47, 9.467, 18.844], [2.994, 11.939, 18.891], [5.339, 5.13, 20.805], [3.928, 7.574, 20.805], [2.517, 10.019, 20.805], [1.105, 12.463, 20.805], [7.758, 6.527, 20.805], [6.347, 8.971, 20.805], [0.097, 8.622, 20.805], [-1.314, 11.066, 20.805], [4.835, 3.209, 22.768], [3.424, 5.654, 22.768], [2.013, 8.098, 22.768], [0.601, 10.542, 22.768], [7.254, 4.606, 22.768], [5.843, 7.05, 22.768], [4.432, 9.495, 22.768], [3.021, 11.939, 22.768]]}, "structure_relaxed_by_DFT": {"cell_angstrom": [[4.839, 2.794, 0.0], [-8.064, 8.381, 0.0], [0.0, 0.0, 28.267]], "elements": ["Li", "Li", "Li", "Li", "Li", "Li", "Li", "O", "O", "O", "O", "O", "O", "O", "Li", "Li", "Li", "Li", "Li", "Li", "Li", "Li", "Li", "Li", "Li", "Li", "Li", "Li", "O", "O", "O", "O", "O", "O", "O", "Li", "Li", "Li", "Li", "Li", "Li", "Li", "Li", "Li", "Li", "Li", "Li", "Li", "Li", "O", "O", "O", "O", "O", "O", "O", "Li", "Li", "Li", "Li", "Li", "Li", "Li", "Li", "Li", "Li", "Li", "Li", "Li", "Li", "O", "O", "O", "O", "O", "O", "O", "Li", "Li", "Li", "Li", "Li", "Li", "Li", "Pt", "Pt", "Pt", "Pt", "Pt", "Pt", "Pt", "Pt", "Pt", "Pt", "Pt", "Pt", "Pt", "Pt", "Pt", "Pt", "Pt", "Pt", "Pt", "Pt", "Pt", "Pt", "Pt", "Pt", "Pt", "Pt", "Pt", "Pt", "Pt", "Pt", "Pt", "Pt"], "positions_angstrom": [[-6.456, 7.446, 5.5], [-0.005, 7.446, 5.5], [-3.231, 7.446, 5.5], [1.608, 4.652, 5.5], [-1.618, 4.652, 5.5], [-4.844, 10.239, 5.5], [-0.005, 1.859, 5.5], [-3.229, 9.308, 6.133], [-1.616, 6.515, 6.133], [-4.842, 6.515, 6.133], [-0.004, 3.721, 6.133], [-3.229, 3.721, 6.133], [-6.455, 9.308, 6.133], [3.222, 3.721, 6.133], [-4.843, 8.378, 6.797], [-3.23, 5.585, 6.797], [-1.618, 8.378, 6.797], [-1.618, 2.791, 6.797], [-0.005, 5.585, 6.797], [4.834, 2.791, 6.797], [1.608, 2.791, 6.797], [-3.226, 9.31, 8.118], [-1.613, 6.516, 8.118], [-4.839, 6.516, 8.118], [-0.0, 3.723, 8.118], [-3.226, 3.723, 8.118], [-6.452, 9.31, 8.118], [3.226, 3.723, 8.118], [-4.837, 8.381, 8.782], [-3.224, 5.588, 8.782], [-1.611, 8.381, 8.782], [-1.611, 2.794, 8.782], [0.002, 5.588, 8.782], [-8.062, 8.381, 8.782], [1.615, 2.794, 8.782], [-6.451, 7.45, 9.442], [0.0, 7.45, 9.442], [-3.226, 7.45, 9.442], [1.613, 4.656, 9.442], [-1.613, 4.656, 9.442], [3.226, 1.862, 9.442], [0.0, 1.862, 9.442], [-4.835, 8.375, 10.754], [-3.225, 5.602, 10.751], [-1.615, 8.383, 10.755], [-1.592, 2.803, 10.755], [-0.022, 5.573, 10.759], [0.015, -0.01, 10.752], [1.592, 2.778, 10.759], [-6.444, 7.445, 11.399], [0.024, 7.425, 11.438], [-3.223, 7.454, 11.399], [1.629, 4.662, 11.47], [-1.634, 4.635, 11.434], [-4.844, 10.272, 11.438], [-0.026, 1.849, 11.433], [-3.229, 9.32, 12.071], [-1.61, 6.522, 12.072], [-4.829, 6.507, 12.07], [0.024, 3.735, 12.104], [-3.242, 3.703, 11.985], [1.625, 0.927, 12.071], [3.2, 3.716, 11.988], [-6.438, 7.456, 13.381], [-0.031, 7.48, 13.491], [-3.208, 7.45, 13.385], [1.621, 4.658, 13.655], [-1.626, 4.643, 13.42], [3.242, 1.818, 13.498], [-0.011, 1.842, 13.413], [-3.22, 9.324, 14.016], [-1.628, 6.508, 13.976], [-4.821, 6.508, 14.01], [-0.012, 3.709, 13.987], [-3.238, 3.683, 14.446], [1.602, 0.915, 13.972], [3.192, 3.717, 14.439], [-4.79, 8.302, 14.774], [-3.172, 5.692, 14.852], [-1.648, 8.456, 14.781], [-1.408, 2.894, 14.972], [-0.157, 5.576, 14.761], [0.136, -0.017, 14.857], [1.52, 2.66, 14.75], [5.336, 5.141, 17.041], [3.922, 7.583, 17.039], [2.508, 10.01, 17.034], [1.122, 12.423, 16.972], [7.852, 6.458, 16.638], [6.329, 9.078, 16.647], [0.058, 8.667, 16.98], [-1.332, 11.082, 17.039], [4.781, 3.233, 18.862], [3.365, 5.631, 18.814], [1.994, 8.057, 18.863], [0.592, 10.546, 18.898], [7.262, 4.672, 18.845], [5.884, 7.094, 18.795], [4.473, 9.49, 18.85], [3.006, 11.948, 18.898], [5.325, 5.137, 20.77], [3.914, 7.581, 20.77], [2.502, 10.025, 20.77], [1.091, 12.47, 20.77], [7.744, 6.533, 20.77], [6.333, 8.978, 20.77], [0.083, 8.629, 20.77], [-1.328, 11.073, 20.77], [4.821, 3.216, 22.733], [3.41, 5.66, 22.733], [1.998, 8.105, 22.733], [0.587, 10.549, 22.733], [7.24, 4.613, 22.733], [5.829, 7.057, 22.733], [4.418, 9.502, 22.733], [3.006, 11.946, 22.733]]}, "notes_on_the_results": {"warnings": ["The ceramic's top, from which the height is taken, is at its highest Li, and 0.28 Å above the bare face's. Of the atoms in its outer 1 Å, 3 of 7 Li have risen by 0.16 to 0.28 Å and 2 of 7 O have risen by 0.37 to 0.38 Å. The rest have kept their heights within 0.1 Å."]}, "run_times": ["search of a film's placings with PET-MAD (116 atoms): 103 s on 16 vCPUs (AMD EPYC).", "r²SCAN+rVV10 relaxation of a slab, 5 runs (32 to 116 atoms): 41 to 309 s each on 16 vCPUs (AMD EPYC, Intel Xeon).", "r²SCAN+rVV10 levels of a slab (116 atoms): 38 s on 16 vCPUs (AMD EPYC)."]}